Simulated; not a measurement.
{"formula": "Cs2CuF5", "space_group": "P4/mmm", "property": "refractive index and optical absorption", "method": {"name": "r²SCAN by independent particles, moved to HSE06's gap, without excitons, local fields, phonons or spin–orbit coupling", "program": "dft", "known_error": "We have no test on magnets, and in our tests on 54 other crystals with direct gaps over 1.2 eV, it missed the refractive index measured below the gap by 3% on average."}, "notes": ["The onsets share the error of HSE06's gap. In our tests on 44 magnetic insulators of 3d metals, HSE06 missed the measured gap, mostly an edge of absorption, by 0.7 eV on average, and was usually too wide.", "The remaining notes are on the crystal's structure and ground state.", "r²SCAN can choose the wrong magnetic order, or give one to a crystal that really has none."], "caution": "Some of these results are doubtful; see the notes after them.", "values": {"refractive_index_at_long_wavelengths": 1.56, "electronic_permittivity": 2.43, "refractive_index_at_589_nm": 1.6, "refractive_index_at_589_nm_by_polarisation": {"across c": 1.54, "along c": 1.7}, "birefringence_at_long_wavelengths": 0.116, "birefringence_at_589_nm": 0.156, "abbe_number": 19, "onset_of_direct_absorption_at_1_per_μm_eV": 4.03, "onset_above_band_gap_eV": 0.57, "onset_of_direct_absorption_at_10_per_μm_eV": 4.13, "direct_absorption_at_589_nm_per_μm": 0, "efficiency_of_an_ideal_solar_cell_0.5_μm_thick_by_direct_absorption_percent": 0.0}, "structure": {"cell": {"a": 6.574, "c": 3.917}, "sites": [["Cs", "2e", 0, 0.5, 0.5], ["Cu", "1a", 0, 0, 0], ["F", "1b", 0, 0, 0.5], ["F", "4j", 0.202, 0.202, 0]], "relaxed_in": "r²SCAN", "starting_structure": "a calculated one from the Alexandria database"}, "ground_state": {"method": "r²SCAN", "program": "dft", "energy_above_hull_meV_per_atom": 0, "magnetic_order": "antiferromagnetic"}, "notes_on_the_results": {"notes": ["Every transition is moved up by 2.20 eV, which makes the least direct gap 3.49 eV, as in HSE06. The band gap in HSE06 is 3.46 eV, and without phonons nothing is absorbed between the two.", "The transition across r²SCAN's least direct gap is forbidden or nearly so: its Kane energy 2|p|²/m is under 0.01 eV. No transition at that point up to 3.0 eV higher has a mean Kane energy of 1 eV.", "Direct absorption that is under 1 per μm, but can still matter in a thick piece, begins at the least direct gap of 3.49 eV.", "Some polarisation reaches 1 per μm at 4.02 eV, and at 4.15 eV all of them do, a spread of 0.13 eV. By axis, it is first reached at 4.15 eV across c and 4.02 eV along c.", "Up to 10 eV, the mean ε₂, smoothed by 0.1 eV, has 5 peaks, of which the lowest in energy and the most prominent are 2.5 at 4.3 eV, 1.7 at 5.2 eV, 2.2 at 6.1 eV and 2.7 at 6.9 eV.", "The shift exceeds the gap that it corrects, so the strength of the absorption near the edge is uncertain. Where that absorption is strong, the index is uncertain too, even at long wavelengths. In a magnet one shift for all transitions is crude, and those within an ion's own shell, which colour many such crystals, are missing.", "The remaining notes are on the crystal's structure and ground state.", "Without a U, the gap in r²SCAN of a compound with moments on an open d shell can be several times too narrow."]}, "run_times": {"this_property": ["HSE06 single point with band energies (16 atoms, 3×3×3 k-mesh, bands at 5 k-points, spin-polarised): 37 s on 16 vCPUs (Intel Xeon).", "r²SCAN single point with independent-particle optics (16 atoms, 5×5×5 k-mesh, 137 bands, k·p interpolation between the k-points, spin-polarised): 2.9 min on 4 vCPUs (Intel Xeon).", "r²SCAN single point with independent-particle optics (16 atoms, 5×5×5 k-mesh, 1 k-point for the optics, 23 empty bands, spin-polarised): 53 s on 4 vCPUs (Intel Xeon).", "Together these used 25 vCPU-minutes."]}}